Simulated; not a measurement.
{"formula": "ScMg4Zn5", "space_group": "P4/mmm", "property": "magnetic ground state among collinear orders", "method": {"name": "r²SCAN", "program": "dft", "known_error": "On metals with no moment on V to Ni or in an f shell in our tests, it told rightly whether a magnet has a net moment or is an antiferromagnet in 4 of 7, gave moments to 7 of 18 that have no magnetic order, and made weak magnets' moments several times too large. Its competing phases and elements may have used any of our builds. Put on one zero, their energies agreed within 0.13 meV per atom in nine of ten, but about one magnetic run in fifty ended in another state."}, "notes": ["The moments are spins alone, and a site's is that within a sphere whose radius is about 0.4 of its atom's shortest bond.", "The polarisation is averaged over about 0.1 eV."], "caution": "Some of these results are doubtful; see the notes after them.", "values": {"magnetic_order": "ferromagnetic", "kind_of_order_is_decided_in_this_method": false, "net_moment_μB_per_formula_unit": 0.37, "magnetisation_T": 0.025, "site_moments_μB": {"Sc": 0.23}, "spin_polarisation_at_fermi_level_percent": 10, "list_of_orders": [{"order": "spins opposed in all of the Sc–Sc pairs at 16.61 Å", "energy_meV_per_magnetic_atom": -0.4}, {"order": "parallel spins", "energy_meV_per_magnetic_atom": 0}, {"order": "no moments", "energy_meV_per_magnetic_atom": 3.5}]}, "structure": {"cell": {"a": 3.235, "c": 16.75}, "sites": [["Sc", "1a", 0, 0, 0], ["Mg", "2g", 0, 0, 0.2024], ["Mg", "2g", 0, 0, 0.4009], ["Zn", "1d", 0.5, 0.5, 0.5], ["Zn", "2h", 0.5, 0.5, 0.1044], ["Zn", "2h", 0.5, 0.5, 0.3016]], "relaxed_in": "r²SCAN", "starting_structure": "a calculated one from the Alexandria database"}, "ground_state": {"method": "r²SCAN", "program": "dft", "energy_above_hull_meV_per_atom": 61}, "notes_on_the_results": {"notes": ["By their coarse meshes of k-points, the list's energies can be several meV off.", "The magnetic order is undecided, since the lowest states are too close to rank with confidence. One of them has opposed spins and no net moment, and the values are for another. DFT often gives a metal weak moments that the real one lacks, so this one's may not be real.", "This is the lowest state found from seven collinear starts. The list's distances and energies, per Sc, are from rougher runs with fewer k-points, on the structure relaxed from parallel spins. With the two compared states relaxed and with the full k-points, the best other state lies 1.4 meV per Sc higher."]}}